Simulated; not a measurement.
{"formula": "Ta2Ge", "space_group": "I4/mcm", "property": "orbital make-up of the electronic states", "method": {"name": "r²SCAN, with Löwdin's projections of the states", "program": "our DFT code", "known_error": "In our tests on 61 crystals, our DFT code and VASP agreed within 0.05 eV on a centre and 1 point on a share nine times in ten, but another choice of orbitals often changes a share by 10 to 60% of itself, and typically moves a centre by 0.1 eV, or by 0.3 for an early metal's d and 0.7 for a metal's p."}, "notes": ["Our DFT code projects the states on free atoms' orbitals, made orthogonal by Löwdin's method, and our own script averages over energy, so counts and shares are approximate.", "A shell's centre is the mean energy of the middle 80% of its filled states, over all its element's atoms, and its marks are the means around their 10% and 90% points. Its count includes its share of the bonds, so a formally empty shell has one too.", "Energies are from the Fermi level, and states are counted down to −17 eV. A shell may have gaps between its marks, so its centre is a mean and needn't be a level. Weight in a distant band can pull a mark far out, and the centre too.", "Densities of states are of both spins, and are converged to about 5%, except beside narrow peaks and in dips. Those at the Fermi level are averaged over about 0.1 eV, so beside a steep edge they take in its tail.", "The rest of the states lies in shells that aren't named, such as most elements' outer s, or in no orbital, as between the atoms. Most metals' empty p shells aren't projected on, so their neighbours' counts and shares take in part of that weight.", "These states are calculated without spin–orbit coupling, which would split Ta 5d."], "structure": {"cell": {"a": 6.194, "c": 5.234}, "sites": [["Ta", "8h", 0.1604, 0.6604, 0], ["Ge", "4a", 0, 0, 0.25]], "relaxed_in": "r²SCAN", "starting_structure": "a calculated one from the Alexandria database"}, "values": {"filled_shells": {"Ta 5d": {"electrons_per_atom": 4.1, "centre_eV": -2.6, "lower_mark_eV": -6.0, "upper_mark_eV": -0.6}, "Ge 4s": {"electrons_per_atom": 1.2, "centre_eV": -10.4, "lower_mark_eV": -12.5, "upper_mark_eV": -5.3}, "Ge 4p": {"electrons_per_atom": 2.9, "centre_eV": -4.68, "lower_mark_eV": -8.3, "upper_mark_eV": -2.4}}, "states_at_the_fermi_level_per_eV_per_atom": 0.59, "mean_states_per_eV_per_atom_in_ranges_from_the_fermi_level": {"−1.5 to 0 eV": 0.45, "−0.3 to 0 eV": 0.54, "0 to 0.3 eV": 0.55, "0 to 1.5 eV": 0.6}, "shares_at_the_fermi_level_percent": {"Ta 5d": 88, "Ge 4p": 3, "the rest": 8}, "states_at_the_fermi_level_per_eV_per_atom_of_its_element": {"Ta 5d": 0.77, "Ge 4s": 0.007, "Ge 4p": 0.059}}, "ground_state": {"method": "r²SCAN", "program": "our DFT code", "energy_above_hull_meV_per_atom": 59, "magnetic_order": "none"}, "notes_on_the_results": {"notes": ["Within 1.5 eV of the Fermi level the density of states, per eV and atom and averaged over about 0.1 eV, is highest (0.72) at +0.35 eV. Within 1.5 eV of the Fermi level it is lowest (0.32) at −1.20 eV.", "The remaining notes are on the crystal's structure and ground state.", "Another structure of this formula, one from OQMD in space group Pnma, lies 53 meV per atom below the crystal."]}, "run_times": {"this_property": ["Our DFT code, r²SCAN single point with density of states (6 atoms, 9×9×9 k-mesh, 17×17×17 k-mesh for the density of states): 10 s on 16 vCPUs (AMD EPYC)."]}}